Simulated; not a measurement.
{"formula": "C10H8FNO2S", "space_group": "P-1", "property": "band gap", "method": {"name": "HSE06, without phonons or spin–orbit coupling, but for the values that name the coupling", "program": "dft", "known_error": "In our tests on crystals of molecules or rare-gas atoms, HSE06's gap was 2 to 4.6 eV narrower than our G₀W₀'s and 3.8 narrower than one measured band gap, though 0.3 above one edge of absorption."}, "notes": ["HSE06's band edges were sought on its k-mesh, at points where the ground state's bands lie at or near their edges, and where its own levels pointed to a narrower gap. So a place that symmetry doesn't fix is usually taken from those bands, and is only rough.", "Coordinates of k are in the reciprocal axes of the conventional cell."], "values": {"band_gap_eV": 5.09, "gap_type": "indirect", "valence_top_at": "zone-boundary point k = (0.5, 0.5, 0)", "conduction_bottom_at": "zone-boundary point k = (0, 0.5, 0)", "least_direct_gap_eV": 5.15, "least_direct_gap_at": "near k = (0.24, 0.56, −0.01)", "band_gap_with_spin_orbit_eV": 5.09}, "structure": {"cell": {"a": 7.183, "b": 8.344, "c": 8.449, "alpha": 73.09, "beta": 81.44, "gamma": 72.94}, "sites": [["C", "2i", 0.0483, 0.2818, 0.355], ["C", "2i", 0.0741, 0.1748, 0.5193], ["C", "2i", 0.0928, 0.5374, 0.6699], ["C", "2i", 0.1464, 0.6702, 0.7221], ["C", "2i", 0.242, 0.0392, 0.0494], ["C", "2i", 0.2718, 0.8749, 0.0272], ["C", "2i", 0.3093, 0.054, 0.1891], ["C", "2i", 0.3637, 0.7286, 0.145], ["C", "2i", 0.4038, 0.909, 0.3077], ["C", "2i", 0.429, 0.7457, 0.2849], ["H", "2i", 0.0483, 0.4302, 0.7588], ["H", "2i", 0.1373, 0.6553, 0.8543], ["H", "2i", 0.1715, 0.1535, 0.9576], ["H", "2i", 0.2245, 0.8646, 0.9157], ["H", "2i", 0.257, 0.7295, 0.648], ["H", "2i", 0.3868, 0.6005, 0.1273], ["H", "2i", 0.4583, 0.9231, 0.4143], ["H", "2i", 0.5009, 0.6318, 0.3764], ["O", "2i", 0.2165, 0.3919, 0.0679], ["O", "2i", 0.4224, 0.2624, 0.3109], ["N", "2i", 0.1028, 0.0885, 0.6524], ["S", "2i", 0.2682, 0.2606, 0.2205], ["F", "2i", 0.1841, 0.4966, 0.5283]], "relaxed_in": "r²SCAN+rVV10", "starting_structure": "a measured one from the Crystallography Open Database"}, "ground_state": {"method": "r²SCAN+rVV10", "program": "dft", "energy_above_hull_meV_per_atom": 372, "band_gap_eV": 4.32, "magnetic_order": "none"}, "notes_on_the_results": {"notes": ["Spin–orbit coupling doesn't change the gap in r²SCAN on this structure, and so is taken not to change HSE06's."]}, "run_times": {"this_property": ["HSE06 single point with band energies (46 atoms, 12 k-points, bands at 7 k-points): 22 s on 16 vCPUs (Intel Xeon).", "r²SCAN single point, 2 runs (46 atoms): 8 s (24 k-points) and 19 s (96 k-points) on 16 vCPUs.", "r²SCAN single point with band energies, 2 runs (46 atoms, 24 k-points): 20 s (bands at 93 k-points) and 26 s (bands at 45 k-points) on 16 vCPUs (Intel Xeon).", "r²SCAN+SOC single point with band energies (46 atoms, 24 k-points, with a search for the band edges over many further k-points): 21 s on 16 vCPUs (AMD EPYC).", "Together these used 31 vCPU-minutes.", "Of these, the runs added for a study of the band edges with spin–orbit coupling (methods run: r²SCAN, r²SCAN+SOC) used 25 vCPU-minutes.", "A calculation may also rest on runs that weren't added for it."]}}